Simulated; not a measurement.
{"formula": "La2CuCoO6", "space_group": "R-3", "property": "surface energy and band edges", "of": {"face": "(1 0 -1 4)", "termination": "2 O, with La2CuCoO2 at 1.19 Å beneath it as cut"}, "method": {"name": "r²SCAN+U (U = 2.3 eV on Co) on a slab", "program": "dft"}, "notes": ["The cut breaks 18.6 La–O (2.72 to 2.74 Å), 4.7 Co–O (1.96 Å) and 4.7 Cu–O (1.97 Å) bonds per nm², for the two new faces together.", "In the slab, the orbitals that have a U started from the crystal's own filling. The free atoms were slightly shaken. The outer ions' other fillings weren't searched, and one may lie lower.", "The slab is bare and stoichiometric. A learned potential (PET-OMat) chose its cut and starting positions, from which r²SCAN+U relaxed it, with its middle held.", "The remaining notes are on the crystal's structure and ground state.", "r²SCAN binds monovalent Cu in oxides too weakly against divalent Cu and the metal, by about 0.1 eV for each Cu atom in our test against measurement. So it makes Cu₂O unstable against CuO and Cu, though the real one is stable.", "r²SCAN+U can choose the wrong magnetic order, or give one to a crystal that really has none."], "caution": "Some of these results are doubtful; see the notes after them.", "structure": {"cell": {"a": 5.54, "c": 13.146}, "sites": [["La", "6c", 0, 0, 0.2498], ["Cu", "3a", 0, 0, 0], ["Co", "3b", 0, 0, 0.5], ["O", "18f", -0.0001, 0.4405, 0.2491]], "relaxed_in": "r²SCAN+U (U = 2.3 eV on Co)", "starting_structure": "a calculated one from the Alexandria database", "slab": {"atoms": 40, "thickness_A": 10.8, "surface_cell": {"a": 5.54, "b": 7.75, "gamma": 90.0}}}, "values": {"surface_energy_J_per_m2": null, "ionisation_energy_eV": null, "electron_affinity_eV": null}, "ground_state": {"method": "r²SCAN+U", "program": "dft", "energy_above_hull_meV_per_atom": 3, "magnetic_order": "ferrimagnetic"}, "notes_on_the_results": {"notes": ["The slab, or the cell that it's set against, may not have kept the crystal's state of spins and orbitals. So its figures are unreliable, and none is given as a value.", "The remaining notes are on the crystal's structure and ground state.", "The crystal has moments on Cu, which has no U, and in our tests on such compounds the gap in r²SCAN+U was typically a third of HSE06's."], "on_the_method": {"known_error": "None applies, since it gives no value."}}, "run_times": {"this_property": ["The learned potential PET-OMat, first guess at the structure, which DFT may not use (10 atoms): 10 s on 4 vCPUs (AMD EPYC).", "The learned potential PET-OMat, screening and relaxations of candidate slabs, 3 runs (at most 96 atoms): from 93 s (1 face) to 3.8 min (13 faces) on 16 vCPUs, summing to 7.2 min.", "r²SCAN+U relaxation in a fixed cell, 6 runs (spin-polarised): from 50 s (10 atoms, 312 k-points, 5 steps) to 10 min (60 atoms, 12 k-points, cell with vacuum, 14 steps) on 16 vCPUs (AMD EPYC), summing to 19 min.", "r²SCAN+U single point, 5 runs (spin-polarised): from 25 s (20 atoms, 192 k-points) to 2.7 min (60 atoms, 24 k-points, cell with vacuum) on 16 vCPUs (AMD EPYC), summing to 5.5 min.", "r²SCAN+U single point (10 atoms, 312 k-points, spin-polarised): 65 s on 4 vCPUs (Intel Xeon).", "r²SCAN+U single point with band energies, 2 runs (10 atoms, bands at 1 k-point, spin-polarised): 15 s (4×4×4 k-mesh) and 22 s (162 k-points) on 4 vCPUs (Intel Xeon).", "HSE06 single point with band energies (10 atoms, 4×4×4 k-mesh, bands at 1 k-point, spin-polarised): 33 s on 16 vCPUs (AMD EPYC).", "Together these used 8.8 vCPU-hours.", "These runs were for 3 cuts of its faces together."]}}